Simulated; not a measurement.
{"formula": "BaPdO2", "space_group": "Cmcm", "property": "Bader charges", "method": {"name": "r²SCAN, with Bader's analysis of the density", "program": "our DFT code", "known_error": "In our tests on over 100 crystals, our DFT code's and VASP's mean charges of an element differed by 0.01 e in the median, and by about 0.3 e at most, in perchlorates, where our DFT code's match a calculation with all the electrons."}, "notes": ["A Bader charge is not an oxidation state: in a salt it's usually smaller, and in an alloy it also counts how the atoms share the space.", "Our own script averages the atoms' charges, and gives any maximum of the density on a bond between two like atoms of a non-metal or metalloid to those atoms."], "caution": "The crystal's structure or ground state is in some doubt; see the notes after the results.", "values": {"mean_charges_e": {"Ba": 1.58, "Pd": 0.67, "O": -1.12}, "mean_basin_volumes_Å3": {"Ba": 24.8, "Pd": 17.9, "O": 13.9}}, "structure": {"cell": {"a": 5.855, "b": 9.1, "c": 5.294}, "sites": [["Ba", "4c", 0, 0.3467, 0.25], ["Pd", "4a", 0, 0, 0], ["O", "8g", 0.2305, 0.0857, 0.25]], "relaxed_in": "r²SCAN", "starting_structure": "a calculated one from the Alexandria database"}, "ground_state": {"method": "r²SCAN", "program": "our DFT code", "energy_above_hull_meV_per_atom": 31, "magnetic_order": "none"}, "notes_on_the_results": {"notes": ["The remaining notes are on the crystal's structure and ground state.", "The crystal lies 31 meV per atom above another structure of this formula, one from our own calculations in space group Pnma.", "In our tests on compounds of Rh, Ir, Pd, Pt or Au with oxygen or a halogen, so narrow a gap in r²SCAN was typically 45 to 65% narrower than HSE06's, which may itself be too wide."]}, "run_times": {"this_property": ["Our DFT code, r²SCAN single point with Bader charges (8 atoms, 256 k-points): 11 s on 4 vCPUs (AMD EPYC)."]}}